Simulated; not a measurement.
{"formula": "RbPaSeS2", "space_group": "P4/mmm", "property": "orbital make-up of the electronic states", "method": {"name": "r²SCAN+rVV10, with Löwdin's projections of the states", "program": "our DFT code", "known_error": "In our tests on 61 crystals, our DFT code and VASP agreed within 0.05 eV on a centre and 1 point on a share nine times in ten, but another choice of orbitals often changes a share by 10 to 60% of itself, and typically moves a centre by 0.1 eV, or by 0.3 for an early metal's d and 0.7 for a metal's p."}, "notes": ["Our DFT code projects the states on free atoms' orbitals, made orthogonal by Löwdin's method, and our own script averages over energy, so counts and shares are approximate.", "A shell's centre is the mean energy of the middle 80% of its filled states, over all its element's atoms, and its marks are the means around their 10% and 90% points. Its count includes its share of the bonds, so a formally empty shell has one too.", "Energies are from the valence-band top, and states are counted down to −12 eV, or −17 for Rb 4p, Pa 6d, Se 4p and S 3p. A shell may have gaps between its marks, so its centre is a mean and needn't be a level. Weight in a distant band can pull a mark far out, and the centre too.", "In reality the 5f states of Pa are much changed by spin–orbit coupling and by correlation, which are left out, so their figures are only a rough guide.", "The shares of the highest filled and the lowest empty state are means over any states that are degenerate with them. Those within 0.3 eV can differ, since a flatter band nearby can outweigh that state.", "The rest of the states lies in shells that aren't named, such as most elements' outer s, or in no orbital, as between the atoms. Most metals' empty p shells aren't projected on, so their neighbours' counts and shares take in part of that weight.", "The d shell of Pa is wide enough to take in part of the neighbours' states, so its weight in the filled states can be too high.", "These states are calculated without spin–orbit coupling, which would split Rb 4p and Se 4p.", "The remaining notes are on the crystal's structure and ground state.", "Few compounds of Pa have been made, so a missing competing phase is likelier than usual.", "The gap in r²SCAN+rVV10 is typically 20 to 30% too narrow, by our tests.", "With spin–orbit coupling a gap in r²SCAN+rVV10 is usually too narrow, so it needn't be nearer the real one than the gap without."], "structure": {"cell": {"a": 5.226, "c": 5.499}, "sites": [["Rb", "1a", 0, 0, 0], ["Pa", "1d", 0.5, 0.5, 0.5], ["Se", "1c", 0.5, 0.5, 0], ["S", "2e", 0, 0.5, 0.5]], "relaxed_in": "r²SCAN+rVV10", "starting_structure": "a calculated one from the Alexandria database"}, "values": {"filled_shells": {"Rb 4p": {"electrons_per_atom": 6.0, "centre_eV": -10.39, "lower_mark_eV": -10.4, "upper_mark_eV": -10.3}, "Pa 6d": {"electrons_per_atom": 2.8, "centre_eV": null, "lower_mark_eV": null, "upper_mark_eV": -2.0}, "Pa 5f": {"electrons_per_atom": 1.7, "centre_eV": -1.65, "lower_mark_eV": -3.3, "upper_mark_eV": -0.9}, "Se 4p": {"electrons_per_atom": 4.5, "centre_eV": -1.81, "lower_mark_eV": -3.3, "upper_mark_eV": -0.7}, "S 3p": {"electrons_per_atom": 4.5, "centre_eV": -2.19, "lower_mark_eV": -3.6, "upper_mark_eV": -0.9}}, "shares_within_0.3_eV_of_the_valence_band_top_percent": {"S 3p": 51, "Se 4p": 43, "Pa 5f": 5, "the rest": 1}, "shares_within_0.3_eV_of_the_conduction_band_bottom_percent": {"Pa 5f": 93, "Pa 6d": 4, "S 3p": 1, "Se 4p": 1, "the rest": 2}, "shares_of_the_highest_filled_state_percent": {"Se 4p": 56, "S 3p": 44}, "shares_of_the_lowest_empty_state_percent": {"Pa 5f": 93, "the rest": 7}}, "ground_state": {"method": "r²SCAN+rVV10", "program": "our DFT code", "energy_above_hull_meV_per_atom": 5, "magnetic_order": "none"}, "notes_on_the_results": {"notes": ["Part of Pa 6d lies far down, among the s bands, which pull its lower mark down to −12.1 eV, and can pull its centre too, which comes out at −4.44 eV, so neither is given as a value.", "The highest energy at which Rb 4p holds most of the states is −10.28 eV, and the next band begins 6.05 eV above that."]}, "run_times": {"this_property": ["Our DFT code, r²SCAN+rVV10 single point with density of states (5 atoms, 5×5×5 k-mesh, 1,210-point k-mesh for the density of states): 10 s on 16 vCPUs (AMD EPYC)."]}}